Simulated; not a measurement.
{"film": "Ru", "face": "Ru(0001)", "precursor": "RuOF4", "co_reactants": ["HI", "H2"], "about": "A calculated cycle of thermal atomic layer deposition (ALD), in growth on one face of the film itself, so it says nothing of nucleation on another material. Its values are calculated, and use a measurement only where they say so. The precursor and the process may never have been tried, and volatility wasn't calculated. * marks an adsorbed species, (g) a gas and (s) a solid. Formulas show which atoms are joined, and no multiple bonds.", "caveat": "In rev-vdW-DF2's tests of this slab with Cl, CO and an adatom, a finer k-mesh than the energies' moved an energy of adsorption by up to 0.01 eV (0.5%), a wider cell (where the site was the same) by 0.01 eV (0.6%), and more held layers by 0.07 eV (3.3%), where the percentages are of those energies' mean size.", "series": ["Thermal ALD on Ru(0001) with HI and then H2, in which the metal's precursor changes", "Thermal ALD on Ru(0001) from RuOF4, in which the co-reactant changes", "Thermal ALD from RuOF4 and HI and then H2, in which the film or its face changes"], "method": {"slab": "The slab was cut from the crystal at rev-vdW-DF2's lattice (a = 2.711, c = 4.276 Å), and is 6.4 Å thick, with its lowest 50% of atoms held.", "dft": "Plane-wave PAW DFT in our DFT code. Each adsorbed fragment and each step was calculated alone on a slab about 11 to 14 Å wide. Learned potentials proposed poses and paths, and rev-vdW-DF2 gave the structures and the adsorbates' harmonic vibrations. r²SCAN+rVV10, optB88-vdW and RPBE are single points on those. optB88-vdW is close kin to rev-vdW-DF2, so their agreement shows little. RPBE has no dispersion, and can leave a molecule unbound on those structures, which acts as a false barrier to its landing, so its kinetics means little for bulky precursors.", "network": "The steps were listed by rule: the loss of each ligand, the scissions of small fragments, chosen transfers of H and of ligands, and the ways to volatile products. A step outside that list may be faster. A metal complex or silane that any of our cycles doses is taken only in the pose in which it lands, even where a step makes it on the face. Some have a form that is lower by 0.2 to about 2 eV, so such a step can be far too slow.", "rates": "Harmonic transition-state theory, on the adsorbates' own modes less a saddle's lowest, with those under 50 cm⁻¹ raised to that, and ideal gases with their full entropy. There's no tunnelling, and equivalent paths count once. Diffusion and a molecule's landing in its adsorbed state are assumed to have no barrier. An atom joins or leaves a solid, with no barrier, as a bare adatom. On a flat face a lone one usually lies well above the solid, so the last ligand may leave more easily at a real step or island. A metal atom can also do so with one of the face's O, as at a kink, and in a further run with one halogen. Either can give etching, which may or may not be real. Where DFT's layers of a compound film's own elements, or of Al or Zn, gather into islands, atoms also pass straight between those and the solids, which can speed etching as well as growth, though a step's values are a lone adatom's. Other atoms first have to leave theirs.", "simulation": "Our own mean-field rate equations, with 15 sites a nm² and nothing fitted to measurements, ran from the clean face for up to 100 cycles. Residues can go on building up for thousands, so even a growth that isn't marked as still changing may later fall, or stop. By-products never return, one with a metal, Si or B but no C or H leaves no faster than its vapour pressure in that functional allows (where it isn't also a reactant, and the calculated solids and 100 Pa of O2 can make it up; RPBE's is often many powers of ten above the others', and can give false etching), and the face keeps its structure. In a cycle, residues stay on top and block the face, and a solid that their chemical potentials favour is only noted. The precursor was also run by itself, on the steps that all its cycles on this face share, and once more with its metal's carbides, nitrides, oxides and phosphides free to grow and one atomic layer of the film within reach. Any carbon of its own can also become graphite, with no barrier, in a third such run, and in no other. In those three its own O, and its N except on a nitride, are crowded as its other fragments are. No other solid has a surface of its own, so the model can miss the growth of an oxide that ends a real window. The cycles ended sooner only where they repeated exactly, or were very slow to integrate. Any others are marked as still changing if their deposit varied by over 5% plus 0.005 atoms a nm² in the last 30, unless they swing. A swing's mean can depend on the time steps. Bare foreign adatoms that are under 1e-20 a site name no solid, unless the face also holds islands of them, or bare carbon chains. A gas whose solids weren't calculated is assumed to have another halide's vapour pressure: RuF3 takes RhF3's, RuF4 takes RhF4's, RuOF3 takes MoOF3's, RuOF2 takes MoOF2's and RuOF takes MoOF's. In rev-vdW-DF2 at 300 °C, 37 pairs of one metal's like chlorides, bromides and iodides, of which at least one was under 100 Pa, differed by a mean 0.8 powers of ten (6% of the free energy of vaporisation), and Mo's and Rh's fluorides by up to 4.", "crowding": "A fragment's binding weakens as in DFT's layers of it, or of one with the same two or more atoms other than H, and steeply beyond the densest, which a small cell can make too sharp for a large ligand. Any other, and NH3, is raised by the layer's spreading pressure times its van der Waals footprint, and if it's volatile by at most its binding. Any attraction in DFT's layers is left out, unless single atoms gather into islands. A gas with a calculated vapour pressure counts as volatile above 1e-4 Pa, a sharp switch that can itself start or stop the growth. Only this cycle's own layers lend their curves, so another cycle on this face may crowd the same fragment differently. A molecule that may lie on top of the layer takes almost no room, so one that evaporates slowly can pile up past a layer. A metal complex's saddle is raised as its reactants are, and any other by the mean of its two sides. There are no hydrogen bonds between unlike species, so NH3 and H2O are hindered too much. In 5678 of our rev-vdW-DF2 calculations of a fragment or a saddle in a layer of another, made after this rule was chosen, the mean rise was 0.52 eV, and 0.80 eV by this rule, whose mean error was 0.50 eV (77% of the rises' mean size). 40% of those layers were of O, CO, Cl or F, and 75% on pure metals. A full layer can jam, since a step's products need their whole size in it, which can give a false lack of growth. Growth can be very sensitive to those sizes: making one residue 7% smaller cut one cycle's a hundredfold, and giving fragments that differ only in H their own sizes, in place of one, moved some onsets by over 200 K, in several functionals alike. The model also assumes that H crowds only H, that bare metal atoms crowd only each other, that a co-reactant's own O, N, halogen, Si, B, Al or Zn species crowd only each other (but for O beside a halide or oxide precursor), and that all the rest crowd each other. In DFT's layers those groups do crowd each other. The assumption stands in for a real layer's defects and for reactions on top of it, so the groups' amounts can add up to more than a real face holds. One further run has a single group."}, "checks_against_measurements": ["This model missed our pass mark against published processes (70% of each outcome right, and temperatures within 50 K, better than guessing their median and 75% in order). So did an earlier version, whose cases guided its changes. It ran at its own doses, on flat faces, and is fitted to no case, but wasn't built blind to any. Growth counted, self-limited or not, at any temperature that the paper tried, unless one foreign solid stayed favoured. The figures are rev-vdW-DF2's. Its new cases are too few for a pass. Of 6 processes that grew the metal, it grew it in 3, but all of those are just old cases with one more dose. In 6 that grew an oxide or a nitride, it grew no metal, but nothing else either. For 7 precursors, its temperatures of decomposition were a mean 219 K from the published ones (42% of the absolute temperature; +162 K with its sign), or 120 K (23%; +40 K) if their carbon can become graphite, against 85 K for guessing their median. Many of the published ones are only upper bounds, and one is disputed. On the old cases, which are no test of the changes, it grew the metal in 19 of the 24 that did (RPBE in 4, and rev-vdW-DF2 in 2 if every adsorbate crowds every other), and wrongly in 3 of the 11 that didn't. It was off by 78 K (16%; +58 K) in 18 lowest reported temperatures of growth, against 47 K for guessing, and by 267 K (50%; +255 K) in 8 of decomposition, or 126 K (24%; +37 K) with graphite, against 86 K. Temperatures outside 50 to 650 °C count as those ends, and without graphite 9 of the 15 precursors didn't decompose below 650 °C. Most of the processes that grew the metal burn the ligands of Ru, Rh or Ir, and none confirms the model's growth from a chloride, or of a silicide or an aluminide.", "Against the tabulated enthalpies of 26 whole reactions of 12 precursors (halides, carbonyls and RuO₄), for each molecule of precursor, the mean absolute error was 1.57 eV (47% of the mean size) in rev-vdW-DF2, 1.59 (47%) in r²SCAN+rVV10, 1.94 (57%) in optB88-vdW and 1.76 (52%) in RPBE. Every one was too far uphill in every method, so the methods' spread doesn't show this error. VASP repeated three of them in all but RPBE, and was a further 0.05 to 0.36 eV uphill (2% to 13% of the error). In rev-vdW-DF2, 93 differences between them of over 0.3 eV (5.1 on average) were 15% off, and 95% had the right sign. So rev-vdW-DF2 missed our pass mark (0.5 eV and 15%). For 3 that burn two precursors' ligands, the mean absolute error was 5.53 eV (8.9% of the mean size) in rev-vdW-DF2, 4.46 (7.1%) in r²SCAN+rVV10, 5.67 (9.1%) in optB88-vdW and 4.88 (7.8%) in RPBE. So rev-vdW-DF2 missed our pass mark (the same).", "Against 15 barriers of small molecules on Ru, Rh, Ir and NiAl, derived from measurements (three are those of functionals that match molecular beams, one of them RPBE), the mean absolute error was 0.41 eV (46% of the mean size) in rev-vdW-DF2, 0.50 (55%) in r²SCAN+rVV10, 0.35 (39%) in optB88-vdW and 0.16 (18%) in RPBE. On average rev-vdW-DF2 put the 7 from the gas 0.56 eV (77%) too low, the 5 splittings on the surface 0.29 eV (31%) too low and the 3 recombinations 0.28 eV (22%) too high. In rev-vdW-DF2, 29 differences between them of over 0.2 eV (0.87 on average) were 58% off, and 86% had the right sign. So rev-vdW-DF2 missed our pass mark (0.2 eV and 25%, with differences under 50% off and 85% right in sign). RPBE met it. Trends between faces are barely tested. No measured case had a halogen, a precursor or a large ligand, or was on Mo or a silicide.", "Against 9 binding energies of H, O and small molecules on Ru, Rh and Ir, derived from measurements, the mean absolute error was 0.33 eV (29% of the mean size) in rev-vdW-DF2, 0.49 (43%) in r²SCAN+rVV10, 0.33 (29%) in optB88-vdW and 0.29 (25%) in RPBE. In rev-vdW-DF2, all of them were too strong. RPBE's error is mostly that of NH₃ and two alkanes, which it binds too weakly or not at all. So rev-vdW-DF2 missed our pass mark (0.2 eV and 25%, with differences under 50% off and 85% right in sign). Trends between faces are barely tested. No measured case had a halogen, a precursor or a large ligand, or was on Mo or a compound."], "this_network": {"fragments": 30, "steps": {"with a saddle": 39, "with no saddle on their lowest proposed path": 1, "with an estimated top": 1, "dropped, since a fragment of theirs falls apart by itself": 2, "left out for want of a value": 1}, "layers": 5, "left_out": ["RuOF4* + H* → RuOF3* + HF*"]}, "how_steps_are_given": "All are for the bare face, and count from reactants that lie apart, so crowding changes them. A rate is the constant times each reactant's coverage, and a landing's is for one site at its dose's pressure. The bonds and the prefactor are rev-vdW-DF2's, and the prefactor goes with the electronic barrier at 300 °C. The lists of fastest steps rank only scissions, chosen transfers and desorption, and not additions or most other reverse steps, which may be faster.", "cycle": {"simulation": "rev-vdW-DF2's at 375 °C", "outcome": "self-limited growth", "its last cycle's balance for each Ru atom, to two figures, without traces but with side reactions, which an endless supply of gas can make huge": "27 RuOF4(g) + 550 HI(g) → Ru(s) + 23 RuF4(g) + 2.6 RuOF3(g) + 250 H2(g) + 280 I2(g) + 0.062 O2(g) + 24 H2O(g) + 6.6 HF(g) + 1.2 I(g)", "doubt": "On a real face they may stay, or react in another way.", "route": "One closed route along that cycle's net flows, for one unit of Ru. Others run beside it, so its net reaction needn't be the balance. On balance this route takes up no HI.", "net": {"reaction": "RuOF4(g) + 3 H2(g) → Ru(s) + H2O(g) + 4 HF(g)", "electronic energy, and free energy at 200, 300 and 400 °C with each gas at 1 bar, in eV": {"rev-vdW-DF2": [-4.72, -5.14, -5.32, -5.49], "r²SCAN+rVV10": [-4.87, -5.29, -5.47, -5.64], "optB88-vdW": [-4.37, -4.78, -4.96, -5.13], "RPBE": [-4.59, -5.01, -5.18, -5.35]}, "agreement": "The functionals agree on the sign at 300 °C, where they differ by up to 0.51 eV, or 10% of its mean size.", "by_other_methods": {"about": "Enthalpy at 298 K, partly from measurement. The gases and the solid's free atoms are in each method, in Gaussians, with rev-vdW-DF2's vibrations. It has no spin–orbit coupling, whose lowering of a heavy atom would put deposition further downhill. No rate or simulation uses it. Against the tabulated enthalpies of 12 reductions of gaseous halides and oxides by H₂, the mean absolute error was 0.46 eV (20% of the mean size) in ωB97M-V, 0.55 (23%) in ωB97M(2) and 0.35 (15%) in CCSD(T). So ωB97M-V missed our pass mark (0.5 eV and 15%). On the 26 reactions by which the slabs' methods were checked, the mean absolute error was 0.72 eV (21% of the mean size) in ωB97M-V, 0.85 (25%) in ωB97M(2) and 0.32 (9.4%) in CCSD(T). On the 3 that burn ligands, the mean absolute error was 1.68 eV (2.7% of the mean size) in ωB97M-V, 1.68 (2.7%) in ωB97M(2) and 0.32 (2.1%) in CCSD(T) (on the 1 that gave a value). No scored case had Rh or Ir.", "enthalpy_at_25_°C_eV": {"CCSD(T)": -6.49, "ωB97M-V": -6.59, "ωB97M(2)": -5.7}}}, "doses": [{"dose": "RuOF4", "sum": "RuOF4(g) → Ru(s) + 4 F* + O*", "steps": [{"step": "RuOF4(g) → RuOF4*", "rev-vdW-DF2": [-4.61, 0.0, 3.8, 3.7, 3.7], "r²SCAN+rVV10": [-5.4, 0.0, 3.8, 3.7, 3.7], "optB88-vdW": [-4.69, 0.0, 3.8, 3.7, 3.7], "RPBE": [-2.98, 0.0, 3.8, 3.7, 3.7]}, {"step": "RuOF4* → RuF4* + O*", "rev-vdW-DF2": [-0.75, 0.06, 12.2, 12.3, 12.3], "r²SCAN+rVV10": [-0.9, 0.02, 12.5, 12.6, 12.6], "optB88-vdW": [-0.83, 0.05, 12.3, 12.4, 12.4], "RPBE": [-0.64, 0.04, 12.3, 12.4, 12.5], "bonds_at_the_saddle": "Ru–O 2.46 Å", "log10_prefactor": 12.8}, {"step": "RuF4* → RuF3* + F*", "rev-vdW-DF2": [-0.51, 0.17, 10.8, 11.1, 11.4], "r²SCAN+rVV10": [-0.37, 0.31, 9.4, 9.9, 10.3], "optB88-vdW": [-0.41, 0.25, 10.0, 10.4, 10.8], "RPBE": [-0.64, 0.02, 12.4, 12.4, 12.5], "bonds_at_the_saddle": "Ru–F 2.14 Å", "log10_prefactor": 12.6}, {"step": "RuF3* → RuF2* + F*", "rev-vdW-DF2": [0.01, 0.43, 8.9, 9.7, 10.3], "r²SCAN+rVV10": [0.03, 0.49, 8.4, 9.3, 9.9], "optB88-vdW": [0.03, 0.44, 8.9, 9.7, 10.2], "RPBE": [-0.04, 0.34, 10.0, 10.6, 11.0], "bonds_at_the_saddle": "Ru–F 2.99 Å", "log10_prefactor": 13.6}, {"step": "RuF2* → RuF* + F*", "rev-vdW-DF2": [-0.41, 0.16, 11.4, 11.7, 11.9], "r²SCAN+rVV10": [-0.42, 0.18, 11.1, 11.5, 11.7], "optB88-vdW": [-0.41, 0.15, 11.5, 11.7, 11.9], "RPBE": [-0.38, 0.15, 11.5, 11.8, 12.0], "bonds_at_the_saddle": "Ru–F 2.54 Å", "log10_prefactor": 13.1}, {"step": "RuF* → Ru* + F*", "rev-vdW-DF2": [0.7, 1.0, 3.1, 4.5], "r²SCAN+rVV10": [0.65, 1.07, 1.5, 3.4, 4.8], "optB88-vdW": [0.68, 1.09, 1.3, 3.3, 4.7], "RPBE": [0.92, 1.28, -0.8, 1.6, 3.2], "bonds_at_the_saddle": "Ru–F 2.66 Å", "log10_prefactor": 12.9}, {"step": "Ru* → Ru(s)", "reaction_energy_eV": {"rev-vdW-DF2": -1.34, "r²SCAN+rVV10": -1.37, "optB88-vdW": -1.26, "RPBE": -1.24}}]}, {"dose": "HI", "sum": "4 HI(g) + 4 F* → 4 HF(g) + 4 I*", "steps": [{"step": "HI(g) → HI*", "times": "4", "rev-vdW-DF2": [-0.78, 0.0, 4.9, 4.8, 4.8], "r²SCAN+rVV10": [-0.9, 0.0, 4.9, 4.8, 4.8], "optB88-vdW": [-0.77, 0.0, 4.9, 4.8, 4.8], "RPBE": [-0.17, 0.0, 4.7, 4.5, 4.5]}, {"step": "HI* + F* → HF* + I*", "times": "4", "rev-vdW-DF2": [-1.63, 0.0, 13.0, 13.1, 13.1], "r²SCAN+rVV10": [-1.69, 0.0, 13.0, 13.1, 13.1], "optB88-vdW": [-1.54, 0.0, 13.0, 13.1, 13.1], "RPBE": [-1.67, 0.0, 13.0, 13.0, 12.9], "bonds_at_the_saddle": "I–H 1.70 Å, H–F 2.31 Å", "log10_prefactor": 13.1}, {"step": "HF* → HF(g)", "times": "4", "rev-vdW-DF2": [0.22, 0.22, 11.9, 12.2, 12.3], "r²SCAN+rVV10": [0.33, 0.33, 10.7, 11.2, 11.5], "optB88-vdW": [0.23, 0.23, 11.7, 12.0, 12.2], "RPBE": [-0.04, 0.0, 13.0, 13.1, 13.1], "log10_prefactor": 14.1}]}, {"dose": "H2", "sum": "3 H2(g) + 4 I* + O* → H2O(g) + 4 HI(g)", "steps": [{"step": "H2(g) → H2*", "times": "3", "rev-vdW-DF2": [-0.52, 0.0, 5.8, 5.7, 5.7], "r²SCAN+rVV10": [-0.69, 0.0, 5.8, 5.7, 5.7], "optB88-vdW": [-0.44, 0.0, 5.8, 5.7, 5.7], "RPBE": [-0.28, 0.0, 5.8, 5.7, 5.7]}, {"step": "H2* → 2 H*, with no saddle by assumption", "times": "3", "note": "Many starts of H2* fell apart as they relaxed on the learned potential PET-MAD, so the simulation lets it split and rejoin with no saddle, beside any path that has one. DFT didn't test that.", "reaction_energy_eV": {"rev-vdW-DF2": -0.71, "r²SCAN+rVV10": -0.77, "optB88-vdW": -0.67, "RPBE": -0.66}}, {"step": "H* + I* → HI*", "times": "4", "note": "Its top isn't a converged saddle, but is held where a learned potential's was.", "rev-vdW-DF2": [2.42, 2.42, -12.0, -7.5, -4.3], "r²SCAN+rVV10": [2.64, 2.64, -14.4, -9.5, -6.0], "optB88-vdW": [2.32, 2.32, -11.1, -6.7, -3.7], "RPBE": [2.24, 2.25, -10.3, -6.1, -3.2], "log10_prefactor": 13.7}, {"step": "HI* → HI(g)", "times": "4", "rev-vdW-DF2": [0.78, 0.78, 6.7, 8.0, 8.9], "r²SCAN+rVV10": [0.9, 0.9, 5.5, 7.0, 8.1], "optB88-vdW": [0.77, 0.77, 6.8, 8.1, 9.0], "RPBE": [0.17, 0.17, 13.0, 13.1, 13.1], "log10_prefactor": 14.9}, {"step": "H* + O* → OH*", "times": "2", "rev-vdW-DF2": [0.73, 1.64, -3.7, -0.7, 1.5], "r²SCAN+rVV10": [0.81, 1.77, -5.1, -1.8, 0.5], "optB88-vdW": [0.7, 1.64, -3.7, -0.7, 1.5], "RPBE": [0.67, 1.62, -3.5, -0.5, 1.6], "bonds_at_the_saddle": "O–H 1.33 Å", "log10_prefactor": 13.8}, {"step": "2 OH* → H2O* + O*", "rev-vdW-DF2": [-0.2, 0.33, 9.9, 10.3, 10.6], "r²SCAN+rVV10": [-0.18, 0.43, 8.9, 9.5, 10.0], "optB88-vdW": [-0.21, 0.33, 9.9, 10.4, 10.7], "RPBE": [-0.39, 0.18, 11.5, 11.7, 11.8], "bonds_at_the_saddle": "O–H 1.30 Å, H–O 1.16 Å", "log10_prefactor": 13.3}, {"step": "H2O* → H2O(g)", "rev-vdW-DF2": [0.61, 0.61, 9.0, 9.9, 10.6], "r²SCAN+rVV10": [0.74, 0.74, 7.6, 8.8, 9.6], "optB88-vdW": [0.61, 0.61, 9.0, 10.0, 10.6], "RPBE": [0.17, 0.17, 13.0, 13.1, 13.1], "log10_prefactor": 15.3}]}]}, "competing_reactions": {"fastest_steps_of_each_reactant_and_ligand": {"RuOF4*": [{"step": "RuOF4* → RuF4* + O*", "values": "as above"}, {"step": "RuOF4* → RuOF3* + F*", "rev-vdW-DF2": [-0.41, 0.25, 10.8, 11.2, 11.5], "r²SCAN+rVV10": [-0.43, 0.31, 10.1, 10.7, 11.1], "optB88-vdW": [-0.43, 0.24, 10.8, 11.3, 11.6], "RPBE": [-0.56, 0.14, 11.9, 12.2, 12.4], "bonds_at_the_saddle": "Ru–F 2.35 Å", "log10_prefactor": 13.4}, {"step": "RuOF4* → RuOF4(g)", "rev-vdW-DF2": [4.61, 4.61, -31.1, -22.7, -16.8], "r²SCAN+rVV10": [5.4, 5.4, -39.6, -29.7, -22.7], "optB88-vdW": [4.69, 4.69, -32.0, -23.4, -17.4], "RPBE": [2.98, 2.98, -13.8, -8.4, -4.6], "log10_prefactor": 17.8}], "HI*": [{"step": "HI* + F* → HF* + I*", "values": "as above"}, {"step": "HI* → H* + I*", "note": "Its top isn't a converged saddle, but is held where a learned potential's was.", "rev-vdW-DF2": [-2.42, 0.0, 12.5, 12.5, 12.5], "r²SCAN+rVV10": [-2.64, 0.0, 12.5, 12.5, 12.5], "optB88-vdW": [-2.32, 0.0, 12.4, 12.4, 12.4], "RPBE": [-2.24, 0.02, 12.3, 12.3, 12.3], "log10_prefactor": 12.5}, {"step": "HI* + O* → OH* + I*", "rev-vdW-DF2": [-1.69, 0.02, 12.2, 12.2, 12.2], "r²SCAN+rVV10": [-1.84, 0.02, 12.1, 12.1, 12.1], "optB88-vdW": [-1.62, 0.02, 12.2, 12.2, 12.2], "RPBE": [-1.57, 0.07, 11.6, 11.7, 11.8], "bonds_at_the_saddle": "I–H 1.71 Å, H–O 1.71 Å", "log10_prefactor": 12.3}, {"step": "HI* → HI(g)", "values": "as above"}], "H2*": [{"step": "H2* → 2 H*", "rev-vdW-DF2": [-0.71, 0.04, 13.0, 13.1, 13.1], "r²SCAN+rVV10": [-0.77, 0.02, 13.0, 13.1, 13.1], "optB88-vdW": [-0.67, 0.05, 13.0, 13.1, 13.1], "RPBE": [-0.66, 0.04, 13.0, 13.1, 13.1], "bonds_at_the_saddle": "H–H 1.18 Å", "log10_prefactor": 13.4}, {"step": "H2* → H2(g)", "rev-vdW-DF2": [0.52, 0.52, 9.1, 9.9, 10.5], "r²SCAN+rVV10": [0.69, 0.69, 7.3, 8.5, 9.3], "optB88-vdW": [0.44, 0.44, 9.9, 10.6, 11.1], "RPBE": [0.28, 0.28, 11.6, 12.0, 12.3], "log10_prefactor": 14.5}, {"step": "H2* + F* → HF* + H*", "rev-vdW-DF2": [0.08, 0.42, 8.1, 8.8, 9.3], "r²SCAN+rVV10": [0.18, 0.52, 7.0, 7.9, 8.5], "optB88-vdW": [0.11, 0.42, 8.0, 8.8, 9.3], "RPBE": [-0.09, 0.35, 8.8, 9.4, 9.8], "bonds_at_the_saddle": "H–H 1.01 Å, H–F 1.28 Å", "log10_prefactor": 12.5}]}, "the_precursor_alone": {"gases_given_off_less_taken_up_per_nm2": {"RuOF4(g)": -13, "RuF4(g)": 11, "RuOF3(g)": 1.0, "O2(g)": 0.063}, "left_on_each_nm2": {"O*": 12, "F*": 4.1}, "doubt": "On a real face they may stay, or react in another way.", "one_of_its_routes": "RuOF4(g) → RuF4(g) + O*", "steps": [{"step": "RuOF4(g) → RuOF4*", "values": "as above"}, {"step": "RuOF4* → RuF4* + O*", "values": "as above"}, {"step": "RuF4* → RuF4(g)", "rev-vdW-DF2": [4.07, 4.07, -24.4, -17.0, -11.8], "r²SCAN+rVV10": [4.28, 4.28, -26.6, -18.8, -13.4], "optB88-vdW": [4.19, 4.19, -25.6, -18.0, -12.7], "RPBE": [2.42, 2.42, -6.8, -2.5, 0.6], "log10_prefactor": 18.8}]}, "by_thermodynamics": {"about": "Each reactant's most favourable overall reaction by itself or with the film, whatever its rate, among the calculated solids and this network's gases, by rev-vdW-DF2's free energy at 300 °C.", "RuOF4": {"reaction": "1/2 Ru(s) + RuOF4(g) → 1/2 RuO2(s) + RuF4(g)", "electronic energy, and free energy at 200, 300 and 400 °C with each gas at 1 bar, in eV": {"rev-vdW-DF2": [0.01, -0.09, -0.11, -0.13], "r²SCAN+rVV10": [-0.68, -0.78, -0.8, -0.82], "optB88-vdW": [-0.16, -0.26, -0.28, -0.3], "RPBE": [0.09, -0.01, -0.03, -0.05]}, "agreement": "The functionals agree on the sign at 300 °C, where they differ by up to 0.77 eV, or 252% of its mean size."}, "HI": "none", "H2": "none"}, "decomposition_in_the_gas": {"method": "Single points in Gaussian bases in our DFT code, on PBE0-D3(BJ) structures, for the single steps that a search with the learned potential OrbMol-v2 found likeliest. Saddles have transition-state theory's rates, and bonds that break without one a ceiling, from rejoining at every collision. Surfaces, chains and routes of several steps aren't counted, and can be far faster. Against 5 measured rates of silanes' and aluminium alkyls' eliminations at high pressure, the rates were off by a mean factor of 18.1 in ωB97M-V, 19.8 in PBE0-D3(BJ) and 86.0 in r²SCAN-D4. So ωB97M-V missed our pass mark (tenfold, with differences under 50% off and 85% right in sign). No transition metal's rate was checked, nor the slowing at low pressure. These rates aren't in the simulation.", "RuOF4": {"fastest_at_400_°C": "RuOF4 → RuOF3 + F", "log10 of a ceiling on the calculated channels' forward rate per second at 200, 300 and 400 °C": {"ωB97M-V": [-12.8, -8.1, -4.8], "PBE0-D3(BJ)": [-13.3, -8.5, -5.2], "r²SCAN-D4": [-17.9, -12.1, -8.2], "ωB97M(2)": [-15.1, -9.9, -6.4], "CCSD(T)": [-14.0, -9.0, -5.7]}}, "HI": {"fastest_at_400_°C": "HI → H + I", "log10 of a ceiling on the calculated channels' forward rate per second at 200, 300 and 400 °C": {"ωB97M-V": [-24.1, -18.8, -15.0], "PBE0-D3(BJ)": [-24.3, -18.9, -15.1], "r²SCAN-D4": [-24.6, -19.2, -15.3], "ωB97M(2)": [-24.9, -19.4, -15.6], "CCSD(T)": [-25.1, -19.6, -15.7]}}, "H2": {"fastest_at_400_°C": "H2 → 2 H", "log10 of a ceiling on the calculated channels' forward rate per second at 200, 300 and 400 °C": {"ωB97M-V": [-39.8, -31.6, -25.8], "PBE0-D3(BJ)": [-38.0, -30.1, -24.5], "r²SCAN-D4": [-39.4, -31.3, -25.6], "ωB97M(2)": [-39.8, -31.6, -25.8], "CCSD(T)": [-40.2, -31.9, -26.1]}}}}, "simulated_growth": {"about": "Simulated every 25 °C. Growth is the metal's atoms a nm² in the last cycle, and counts from 0.15. That deposit may then still be changing, by tenfold or more. What one reactant deposits otherwise is named at about that share, and etching is a net loss of the metal. Such rates assume an endless supply of gas. Self-limited growth needn't be saturated, since the cycle may clear the residues that stop a reactant by itself. A window is where growth is self-limited, the metal's share of the deposit is within 9 at.% of the film's, the precursor doesn't go on depositing with its residues, and no foreign solid is named. One is named only if it's favoured at the end of every dose (in unlimited growth, of the precursor's), among the elements and the incomplete set of compounds, nearly all binary, that were calculated. The face also has to hold over one atom a nm² of each of its foreign elements, even if only in whole ligands, so a solid may be favoured within a window too. Of several, the one that gains most for each of its atoms is named, though another may be more stable. Where the cycles swing, and no solid passes that test in all of them, one that passes it in over half of them is named. All four functionals put every checked deposition from a halide, a carbonyl or RuO4 too far uphill, by about half of its enthalpy's mean size, so a lack of growth, or etching, may be false even where they agree.", "doubt": "Its outcome depends on steps whose tops weren't found. That rate is an upper bound, and the pressure can be several powers of ten off, so any etching, onset or end of growth there is unsure. Such swings need the model's uniform layer, and may not be real. Whether rev-vdW-DF2 has a window rests on which adsorbates are assumed to crowd each other.", "rev-vdW-DF2": {"outcomes": {"50 °C": "no growth of Ru, with solid RuO2 favoured", "75 to 100 °C": "no growth of Ru", "125 °C": "no growth of Ru, with solid RuO2 favoured", "150 to 325 °C": "no growth of Ru", "350 to 650 °C": "self-limited growth"}, "°C": [150, 250, 300], "Ru in a cycle": [0.11, 0, 0, 0], "Ru from the precursor alone": [0, 0, 0, 0, 0, 0, 0], "earlier_cycles_that_did_grow_where_the_last_doesn't,_if_ten_or_more": {"100 °C": 11}, "at_325_°C_where_the_cycles_give_no_growth": {"left_on_each_nm2": {"O*": 3.4}, "most_limiting_step": "RuOF* → RuO* + F*, in the dose and purge of RuOF4. Its barrier on the bare face is 0.83 eV. Made ten times faster both ways, it raises the growth a few cycles later from 0.11 to 0.42, the most of 18 tried that pile up no residue."}}, "r²SCAN+rVV10": {"outcomes": {"50 to 125 °C": "no growth of Ru, with solid RuO2 favoured", "150 °C": "self-limited growth, with solid RuO2 favoured", "175 to 200 °C": "self-limited growth", "225 to 325 °C": "no growth of Ru", "350 to 650 °C": "self-limited growth"}, "°C": [150, 250, 300], "Ru in a cycle": [0, 0.17, 1.0, 0], "Ru from the precursor alone": [0, 0, 0, 0, 0, 0, 0], "where_the_layer_swings_from_cycle_to_cycle_so_that_the_last_ones'_mean_is_given": "150 °C", "at_125_°C_where_the_cycles_give_no_growth": {"most_limiting_step": "RuOF* → RuO* + F*, in the dose and purge of H2. Its barrier on the bare face is 0.77 eV. Made ten times faster both ways, it raises the growth a few cycles later from 0.032 to 0.095, the most of 14 tried that pile up no residue."}}, "optB88-vdW": {"outcomes": {"50 to 75 °C": "no growth of Ru, with solid RuO2 favoured", "100 to 175 °C": "self-limited growth", "200 to 325 °C": "no growth of Ru", "350 to 650 °C": "self-limited growth"}, "°C": [150, 250, 300], "Ru in a cycle": [0.39, 1.5, 0], "Ru from the precursor alone": [0, 0, 0, 0, 0, 0, 0], "where_the_layer_swings_from_cycle_to_cycle_so_that_the_last_ones'_mean_is_given": "100 °C", "at_75_°C_where_the_cycles_give_no_growth": {"left_on_each_nm2": {"RuOF*": 3.4, "O*": 3.4, "H*": 2.9}}}, "RPBE": {"outcomes": {"50 to 75 °C": "no growth of Ru, with solid RuO2 favoured", "100 to 325 °C": "no growth of Ru", "350 to 650 °C": "etching"}, "°C": [150, 250, 300], "Ru in a cycle": [0, 0, 0, 0, 0.04, -1.0, -1.3], "Ru from the precursor alone": [0, 0, 0, 0, 0, -0.017, -1.6], "at_325_°C_where_the_cycles_give_no_growth": {"left_on_each_nm2": {"I*": 4.8, "O*": 3.6}, "most_limiting_step": "RuOF* → RuO* + F*, in the dose and purge of RuOF4. Its barrier on the bare face is 0.98 eV. Made ten times faster both ways, it raises the growth a few cycles later from 0.11 to 0.29, the most of 22 tried that pile up no residue."}}, "rev-vdW-DF2, if every adsorbate crowds every other": {"50 to 275 °C": "no growth of Ru, with solid RuO2 favoured", "300 to 475 °C": "no growth of Ru", "500 to 625 °C": "self-limited growth", "650 °C": "no growth of Ru"}, "rev-vdW-DF2, if a metal atom can join or leave the film with one halogen, as at a kink": {"50 to 75 °C": "no growth of Ru, with solid RuO2 favoured", "100 °C": "self-limited growth", "125 °C": "no growth of Ru, with solid RuO2 favoured", "150 °C": "no growth of Ru", "175 to 475 °C": "self-limited growth", "500 to 650 °C": "etching"}}, "one_simulated_cycle": {"about": "Only the largest amounts are given.", "doses": [{"dose": "RuOF4", "gases_given_off_less_taken_up": {"RuOF4(g)": -11, "RuF4(g)": 9.7, "RuOF3(g)": 1.1, "O2(g)": 0.026}, "left_after_its_purge": {"O*": 13, "I*": 6.8, "F*": 2.8}}, {"dose": "HI", "gases_given_off_less_taken_up": {"HI(g)": -230, "I2(g)": 120, "H2(g)": 110, "H2O(g)": 8.0, "HF(g)": 2.8, "I(g)": 0.51}, "left_after_its_purge": {"O*": 4.9}}, {"dose": "H2", "gases_given_off_less_taken_up": {"H2(g)": -2.1, "H2O(g)": 2.1}, "left_after_its_purge": {"I*": 6.8, "O*": 2.9}}]}, "simulated_window_up_to_400_°C": {"RPBE": "none", "rev-vdW-DF2, if a metal atom can join or leave the film with one halogen, as at a kink": "100 and 175 to 400 °C", "caveat": "Within rev-vdW-DF2's window, a long dose of the precursor by itself favours solid RuO2. It might go on decomposing on that solid, which the model can't show, so a real window may end far lower.", "solids_within_a_cycle": "The model keeps such atoms on top, for another dose to remove, so a real film may be less pure, or that solid.", "self-limited growth, without the window's other conditions": {"RPBE": "none"}}}